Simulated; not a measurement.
{"formula": "AgCrO4", "space_group": "P2_1/c", "property": "a calculation that gave no result", "of": {"calculation": "magnetocrystalline anisotropy", "settings": {"functional": "r2SCAN", "self-consistent": false}}, "method": {"name": "magnetocrystalline anisotropy, for the crystal as relaxed in r²SCAN+rVV10", "program": "dft"}, "notes": ["The remaining notes are on the crystal's structure and ground state.", "Without a U, the gap in r²SCAN+rVV10 of a compound with moments on an open d shell can be several times too narrow.", "r²SCAN+rVV10 can choose the wrong magnetic order, or give one to a crystal that really has none."], "caution": "The crystal's structure or ground state is in some doubt; see the notes after the results.", "structure": {"cell": {"a": 5.48, "b": 8.19, "c": 8.55, "beta": 124.51}, "sites": [["Ag", "4e", 0.0814, -0.0203, 0.3371], ["Cr", "4e", 0.3762, 0.1945, 0.1444], ["O", "4e", 0.2117, 0.0687, 0.9679], ["O", "4e", 0.1853, 0.1259, 0.5861], ["O", "4e", 0.3944, 0.1149, 0.3293], ["O", "4e", 0.2927, 0.7307, 0.2964]], "relaxed_in": "r²SCAN+rVV10", "starting_structure": "a calculated one from the Alexandria database"}, "ground_state": {"method": "r²SCAN+rVV10", "program": "dft", "energy_above_hull_meV_per_atom": 66, "magnetic_order": "antiferromagnetic"}, "notes_on_the_results": {"notes": ["The anisotropy is not settled, since second variation couldn't be solved, and self-consistent runs alone aren't made for an order of so low a symmetry. The finest k-mesh has 48 points, with a smearing of 0.05 eV.", "The remaining notes are on the crystal's structure and ground state.", "The crystal's relaxation moved far from the starting structure.", "The crystal's strongest bonds, judged by their lengths, formed layers before its relaxation, and now form a three-dimensional network.", "Another structure of this formula, one from the Materials Project in space group Cmcm, lies 6 meV per atom below the crystal."]}, "run_times": {"this_calculation": ["r²SCAN single point with force-theorem magnetic anisotropy, stopped by an error (24 atoms, 48 k-points, spin-polarised): 98 s on 16 vCPUs (AMD EPYC).", "r²SCAN single point (24 atoms, 48 k-points, spin-polarised): 34 s on 16 vCPUs (AMD EPYC).", "pymatgen, Ewald sums of magnetic dipoles: 1 s on 4 vCPUs (AMD EPYC).", "Together these used 35 vCPU-minutes."]}}